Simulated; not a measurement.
{"formula": "C12H9N2O5PV", "space_group": "P2_1/m", "property": "magnetic ground state among collinear orders", "method": {"name": "r²SCAN+rVV10", "program": "dft", "known_error": "On insulators without a U in our tests, it told rightly whether a magnet has a net moment or is an antiferromagnet in 124 of 135, missed measured ordered moments by 0.4 μB on average, and gave an order to 9 of 22 that really have none. Its competing phases and elements may have used one too. Put on one zero, their energies agreed within 0.13 meV per atom in nine of ten, but about one magnetic run in fifty ended in another state."}, "notes": ["The moments are spins alone, and a site's is that within a sphere whose radius is about 0.4 of its atom's shortest bond.", "A label such as O1 counts that element's sites, in the structure's order.", "Without a U, the gap in r²SCAN+rVV10 of a compound with moments on an open d shell can be several times too narrow."], "caution": "Some of these results are doubtful; see the notes after them.", "structure": {"cell": {"a": 9.649, "b": 6.318, "c": 9.896, "beta": 102.92}, "sites": [["N", "2e", 0.0767, 0.25, 0.3256], ["N", "2e", 0.2952, 0.25, 0.1995], ["H", "2e", 0.2419, 0.25, 0.8], ["H", "2e", 0.4402, 0.25, 0.6899], ["H", "2e", 0.4844, 0.25, 0.9531], ["H", "2e", 0.5087, 0.25, 0.2134], ["H", "2e", 0.6875, 0.25, 0.1153], ["H", "2e", 0.7448, 0.25, 0.3758], ["H", "2e", 0.7749, 0.25, 0.8964], ["H", "2e", 0.9745, 0.25, 0.7804], ["H", "2e", 0.9979, 0.25, 0.5021], ["V", "2e", 0.2939, 0.25, 0.4298], ["C", "2e", -0.0054, 0.25, 0.8928], ["C", "2e", 0.0472, 0.25, 0.1852], ["C", "2e", 0.1378, 0.25, 0.9718], ["C", "2e", 0.1636, 0.25, 0.1179], ["C", "2e", 0.2569, 0.25, 0.9121], ["C", "2e", 0.3913, 0.25, 0.9973], ["C", "2e", 0.4059, 0.25, 0.1414], ["C", "2e", 0.7962, 0.25, 0.175], ["C", "2e", 0.8272, 0.25, 0.3177], ["C", "2e", 0.8837, 0.25, 0.9569], ["C", "2e", 0.9071, 0.25, 0.1044], ["C", "2e", 0.9694, 0.25, 0.3898], ["P", "2e", 0.6193, 0.25, 0.5954], ["O", "2e", 0.2688, 0.25, 0.5862], ["O", "2e", 0.5018, 0.25, 0.4626], ["O", "2e", 0.5444, 0.25, 0.7239], ["O", "4f", 0.2847, 0.557, 0.3927]], "relaxed_in": "r²SCAN+rVV10", "starting_structure": "a measured one from the Crystallography Open Database"}, "values": {"magnetic_order": "antiferromagnetic", "kind_of_order_is_decided_in_this_method": true, "net_moment_μB_per_formula_unit": 0.0, "site_moments_μB": {"V": [0.68, -0.68], "O1": [0.1, -0.1]}, "list_of_orders": [{"order": "spins opposed in all of the V–V pairs at 5.03 Å, all at 6.90 Å and none at 9.64 Å", "energy_meV_per_magnetic_atom": -2.5}, {"order": "the ground state's order (spins opposed in all of the V–V pairs at 5.03 Å, all at 6.90 Å and all at 9.64 Å)", "energy_meV_per_magnetic_atom": -2.4}, {"order": "spins opposed in all of the V–V pairs at 5.03 Å, none at 6.90 Å and none at 9.64 Å", "energy_meV_per_magnetic_atom": -2.4}, {"order": "spins opposed in all of the V–V pairs at 5.03 Å, none at 6.90 Å and all at 9.64 Å", "energy_meV_per_magnetic_atom": -2.4}, {"order": "parallel spins", "energy_meV_per_magnetic_atom": 0}]}, "ground_state": {"method": "r²SCAN+rVV10", "program": "dft", "energy_above_hull_meV_per_atom": 166}, "notes_on_the_results": {"notes": ["By their coarse meshes of k-points, the list's energies can be several meV off.", "Spins are opposed in all of the V–V pairs at 5.03 Å and in none at 6.32 Å. The spins form alternating (100) layers, 3.9 to 5.5 Å apart.", "This is the lowest state found from ten collinear starts. The list's distances and energies, per V, are from rougher runs with fewer k-points, on the structure relaxed from parallel spins. With the full k-points, and relaxed only where that promised a gain, this state lies 2.4 meV per V below parallel spins. Relaxing this order promised next to no gain, so its structure is the one to which the parallel start relaxed. The order that is lowest in the list has no final run to set against this one, so the pattern of the opposed spins is in doubt. The list leaves out further states, from −1.6 up."]}}